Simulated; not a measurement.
{"formula": "CdScNpO6", "space_group": "P-31c", "property": "refractive index and optical absorption", "method": {"name": "r²SCAN with spin–orbit coupling, by independent particles, with the shift that would give HSE06's gap without the coupling, and without excitons, local fields or phonons", "program": "dft", "known_error": "In our tests it missed 15 measured gaps of compounds of Tl, Pb or Bi by 0.4 eV on average, mostly too low, and eight refractive indices were 4% too high."}, "notes": ["Each transition is smeared by 0.1 eV, which limits how well an onset is placed.", "The remaining notes are on the crystal's structure and ground state.", "Where empty 5f levels set the gap, that in r²SCAN can be far narrower than a hybrid functional's, and we haven't tested it against measurement.", "With spin–orbit coupling a gap in r²SCAN is usually too narrow, so it needn't be nearer the real one than the gap without."], "caution": "Some of these results are doubtful; see the notes after them.", "values": {"refractive_index_at_long_wavelengths": 2.17, "electronic_permittivity": 4.72, "refractive_index_at_589_nm": 2.28, "refractive_index_at_589_nm_by_polarisation": {"across c": 2.35, "along c": 2.13}, "birefringence_at_long_wavelengths": 0.19, "birefringence_at_589_nm": 0.217, "abbe_number": null, "onset_of_direct_absorption_at_1_per_μm_eV": 2.73, "onset_above_band_gap_eV": 0.08, "onset_of_direct_absorption_at_10_per_μm_eV": 3.86, "direct_absorption_at_589_nm_per_μm": 0, "efficiency_of_an_ideal_solar_cell_0.5_μm_thick_by_direct_absorption_percent": 7.9}, "structure": {"cell": {"a": 5.508, "c": 9.25}, "sites": [["Cd", "2b", 0, 0, 0], ["Sc", "2c", "1/3", "2/3", 0.25], ["Np", "2d", "2/3", "1/3", 0.25], ["O", "12i", 0.0123, 0.3635, 0.6374]], "relaxed_in": "r²SCAN", "starting_structure": "a calculated one from the Alexandria database"}, "ground_state": {"method": "r²SCAN", "program": "dft", "energy_above_hull_meV_per_atom": 77, "magnetic_order": "none"}, "notes_on_the_results": {"notes": ["Every transition is moved up by 1.66 eV, which without the coupling would make the least direct gap 2.93 eV, as in HSE06. The coupling narrows r²SCAN's least direct gap by 0.20 eV, to 1.07 eV, which the shift makes 2.73 eV. It narrows r²SCAN's band gap by 0.23 eV, and the same change turns the 2.89 eV in HSE06 into 2.65 eV.", "Up to 10 eV, the mean ε₂, smoothed by 0.1 eV, has peaks of 0.77 at 2.9 eV, 3.7 at 5.1 eV, 6.7 at 7.4 eV and 5.0 at 8.7 eV.", "The mean index rises by 0.1252 from 656 to 486 nm, for an Abbe number of 10.2, which doesn't count, since the crystal absorbs at or near those wavelengths.", "Sunlight (AM1.5G) offers 4.5 mA/cm² above the band gap of 2.65 eV, of which a film 500 nm thick on a mirror, with no reflection at its front, absorbs 3.6 by direct transitions. With only the radiative loss of a perfect absorber with that gap, a film's efficiency would be 7.9%. That is as uncertain as the absorption near the edge.", "Without the coupling, by the same functional and shift, absorption would reach 1 per μm at 2.93 eV, which is 0.04 eV above its band gap of 2.89 eV; the index at 589 nm would be 2.27; the Abbe number would be 15.4; a film's efficiency would be 4.9%.", "With an empty 5f shell, the real absorption can begin far under HSE06's gap. UO₃'s begins about 1 eV under it (Wei et al., Chem. Sci. 16, 6744, 2025), and uranyl salts absorb from 2.5 eV (Skrodzki et al., Sci. Rep. 8, 11629, 2018), though our HSE06 gives UO₂F₂ a gap of 5.0 eV. The shift exceeds the unshifted direct gap with the coupling, so the strength of the absorption near the edge is uncertain. r²SCAN misplaces the f levels of Np, so the transitions from or to them are unreliable."]}, "run_times": {"this_property": ["r²SCAN single point (18 atoms, 48 k-points): 11 s on 4 vCPUs (Intel Xeon).", "HSE06 single point with band energies (18 atoms, 75 k-points, bands at 3 k-points): 1.9 min on 16 vCPUs (Intel Xeon).", "r²SCAN+SOC single point with band energies (18 atoms, 48 k-points, with a search for the band edges over many further k-points): 5.6 min on 16 vCPUs (Intel Xeon).", "r²SCAN+SOC single point with independent-particle optics (18 atoms, 196 k-points, 5,292-point k-mesh for the optics, 174 empty bands): 87 min on 32 vCPUs (Intel Xeon).", "r²SCAN single point with independent-particle optics (18 atoms, 196 k-points, 5,292-point k-mesh for the optics, 87 empty bands): 5.7 min on 16 vCPUs (Intel Xeon).", "r²SCAN single point with independent-particle optics (18 atoms, 75 k-points, 87 empty bands, k·p interpolation between the k-points): 7.5 min on 4 vCPUs (Intel Xeon).", "Together these used 50 vCPU-hours."]}}